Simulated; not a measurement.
{"formula": "Nb2Ru5Ge", "space_group": "Pbam", "property": "electric field gradients and quadrupole couplings", "method": {"name": "r²SCAN", "program": "dft", "known_error": "In our tests on 74 crystals, 83 quadrupole couplings of various elements lay typically 10% from the measured ones, and within 25% four times in five, though small ones can be far off."}, "notes": ["The gradients are for atoms at rest. Vzz is the tensor's principal value of largest size. A coupling is the size of eQVzz/h, for the isotope's tabulated quadrupole moment Q (Stone, IAEA, INDC(NDS)-0833, 2021). A site's number counts its element's sites in the structure's order."], "caution": "Some of these results are doubtful; see the notes after them.", "values": {"sites": {"Nb": {"Vzz_1e21_V_per_m2": -2.18, "asymmetry": 0.77, "Vzz_axis": "at 41° to its shortest bond (to Ru)", "isotope": "93Nb", "quadrupole_coupling_size_MHz": 16.9, "highest_NQR_line_MHz": 2.67}, "Ru1": {"Vzz_1e21_V_per_m2": 8.32, "asymmetry": 0.06, "isotope": "101Ru", "quadrupole_coupling_size_MHz": 92.6, "highest_NQR_line_MHz": 27.8}, "Ru2": {"Vzz_1e21_V_per_m2": -2.91, "asymmetry": 1.0, "isotope": "101Ru", "quadrupole_coupling_size_MHz": 32.4, "highest_NQR_line_MHz": 8.57}, "Ru3": {"Vzz_1e21_V_per_m2": 5.2, "asymmetry": 0.34, "isotope": "101Ru", "quadrupole_coupling_size_MHz": 57.8, "highest_NQR_line_MHz": 17.0}, "Ge": {"Vzz_1e21_V_per_m2": 5.81, "asymmetry": 0.89, "isotope": "73Ge", "quadrupole_coupling_size_MHz": 27.5, "highest_NQR_line_MHz": 4.28}}}, "structure": {"cell": {"a": 5.393, "b": 10.615, "c": 4.058}, "sites": [["Nb", "4g", 0.1732, 0.1402, 0], ["Ru", "2b", 0, 0, 0.5], ["Ru", "4g", 0.1854, 0.3908, 0], ["Ru", "4h", 0.0793, 0.75, 0.5], ["Ge", "2d", 0, 0.5, 0.5]], "relaxed_in": "r²SCAN", "starting_structure": "a calculated one from the Alexandria database"}, "ground_state": {"method": "r²SCAN", "program": "dft", "energy_above_hull_meV_per_atom": 0, "magnetic_order": "none"}, "notes_on_the_results": {"notes": ["By Löwdin's projections, Nb's d orbitals hold 4.10 electrons, and dxy + dx²−y² − (dxz + dyz)/2 − dz² is −0.08, with z along the axis of Vzz. These counts move charge from anions to cations, so they compare only between sites with like neighbours, and to about 0.03 electron. A positive imbalance makes Vzz more positive, but uneven p orbitals, which aren't counted, often outweigh it.", "At Ru1, Ru2, Ru3 and Ge, a coarser mesh of k-points may change the gradient by up to a quarter, or by 0.04 × 10²¹ V/m² where it is small.", "Where the asymmetry is near 1, Vzz's sign and axis say little."]}, "run_times": {"this_property": ["r²SCAN single point with electric field gradients, 2 runs (16 atoms): 14 s (378 k-points) and 26 s (800 k-points) on 16 vCPUs (AMD EPYC).", "r²SCAN single point (16 atoms, 378 k-points): 21 s on 16 vCPUs (AMD EPYC).", "Together these used 16 vCPU-minutes."]}}